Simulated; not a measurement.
{"formula": "Ni2NbSn", "space_group": "Fm-3m", "property": "sound speeds, the Debye temperature, and rough estimates of the thermal conductivity", "method": {"name": "Christoffel's equation for sound, starting from the crystal as relaxed in rVV10", "program": "VASP 6.6.1", "run_in": "rVV10", "by_quantity": ["Debye temperature, longitudinal speed of sound, transverse speed of sound: rVV10, from the elastic constants"], "in_general": "The elastic constants, from strained cells in the ground state's own method, give the speeds and the Debye temperature. Cahill's model gives the conductivity of a glass, and Slack's formula a rough one for the crystal, with no scattering calculated and the anharmonicity guessed from Poisson's ratio. In our test on 51 measured crystals, with r²SCAN's elastic constants, Slack's was typically off by a factor of 2.6, either way. The ground state's own program gives the stresses. Our own scripts fit the elastic constants to them, and apply the published formulas."}, "structure": {"cell": {"a": 6.238}, "sites": [["Ni", "8c", 0.25, 0.25, 0.25], ["Nb", "4a", 0, 0, 0], ["Sn", "4b", 0.5, 0.5, 0.5]], "relaxed_in": "rVV10", "starting_structure": "a measured one from the Crystallography Open Database"}, "values": {"longitudinal_sound_speed_of_a_polycrystal_in_km/s": 4.91, "shear_sound_speed_of_a_polycrystal_in_km/s": 2.02, "Debye_mean_of_the_sound_speeds_in_km/s": 2.19, "highest_sound_speed_in_any_direction_in_km/s": 5.45, "lowest_sound_speed_in_any_direction_in_km/s": 1.16, "acoustic_impedance_of_a_polycrystal_in_MRayl": 44.2, "Debye_temperature_from_the_elastic_constants_in_K": 263, "least_lattice_thermal_conductivity_at_300_K_by_Cahill's_model_in_W/(m_K)": 0.74, "lattice_thermal_conductivity_at_300_K_by_Slack's_formula_in_W/(m_K)": null}, "notes_on_the_results": {"notes": ["Sound, from the elastic constants by VASP's rVV10: in a polycrystal 4.91 km/s lengthwise and 2.02 in shear, from a bulk modulus of 168 GPa, a shear modulus of 36.8 GPa and a density of 9.00 g/cm³. Its acoustic impedance is 44.2 MRayl.", "The three waves' speeds in km/s are 4.52, 2.87 and 2.87 along a. Over all directions they range from 1.16 to 5.45.", "Debye temperature: 263 K, from a mean speed of 2.19 km/s, which is over the single crystal's directions and weights the slowest waves most.", "Cahill's model gives 0.74 W/(m K) at 300 K for the conductivity that its lattice would have as a glass, which is roughly the least that it could have.", "In rVV10 it is a metal, whose electrons carry and scatter heat, so Slack's estimate is left out."]}, "run_times": {"this_calculation": ["The learned potential PET-OMat, finite-difference Hessian to precondition DFT's relaxation, 2 runs (4 atoms): 8 s each on 4 vCPUs (Intel Xeon).", "VASP, rVV10 relaxation in a fixed cell for the elastic constants, 2 runs (4 atoms, 17×17×17 k-mesh): 12 min (2 steps) and 17 min (3 steps) on 16 vCPUs (AMD EPYC).", "Together these used 7.7 vCPU-hours."]}}